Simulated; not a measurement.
{"formula": "CuGaTe2", "space_group": "R3m", "property": "Seebeck coefficient against doping and temperature", "of": {"carriers": "electrons"}, "method": {"name": "Boltzmann equation at a constant relaxation time, on r²SCAN's bands with spin–orbit coupling and without rVV10", "program": "The DFT code and BoltzTraP2 26.3.1", "known_error": "In our tests on six undoped semimetals at 300 K, it had the wrong sign in four, and missed the measured coefficients by 9 to 177 μV/K. In later tests with the DFT code on ScAs and WSi₂, whose bands overlap by over 1 eV, it had the right signs, and missed their small coefficients by up to 7 μV/K. Our only test on a doped crystal whose bands overlap by over 0.1 eV in r²SCAN was Cu₃SbSe₄, which is really a semiconductor, and there it missed measured coefficients by up to 340 μV/K."}, "notes": ["BoltzTraP2 interpolated the bands from 702 k-points that symmetry leaves distinct, and misses further points near the edges by about 2 meV.", "Each mass is that of one parabolic band with as many electrons and the same conductivity or Seebeck coefficient. Those are of the electrons alone, and count the undoped crystal's own among them.", "The values without an axis are for grains of all orientations side by side.", "While one sign of carrier conducts, the coefficient depends on how the relaxation time changes with energy, and not on its length. The second set of values has scattering in proportion to the density of states, which in doped crystals missed measurements by more, nearly always falling short, and sometimes had the wrong sign. Among undoped semimetals it had the measured sign in CoSi, NbP, NbAs, TaAs and ScAs, but on r²SCAN's bands not in Fe₂VAl.", "Doping only moves the Fermi level in the static crystal's bands, which is crude at 10²¹ per cm³. Phonon drag and polarons are left out, and whether the crystal can be so doped or so heated isn't calculated.", "The remaining notes are on the crystal's structure and ground state.", "r²SCAN+rVV10 puts Cu's and Ag's filled d levels too high, so such a compound's gap is typically 0.6 to 1.1 eV too narrow, and can close."], "caution": "Some of these results are doubtful; see the notes after them.", "values": {"net_doping_per_cm3": [1e+18, 1e+19, 1e+20, 1e+21], "seebeck_coefficient_microvolt_per_K": {"300 K": [-14, -15, -21, -33], "600 K": [-38, -39, -46, -58], "900 K": [-52, -53, -60, -75]}, "seebeck_coefficient_with_scattering_by_density_of_states_microvolt_per_K": {"300 K": [-32, -32, -34, -20], "600 K": [-38, -39, -41, -33], "900 K": [-41, -41, -44, -43]}, "seebeck_coefficient_by_axis_microvolt_per_K": {"a": {"300 K": [-3, -4, -12, -34], "600 K": [-23, -24, -34, -60], "900 K": [-34, -35, -44, -75]}, "c": {"300 K": [-41, -41, -38, -29], "600 K": [-78, -78, -76, -54], "900 K": [-103, -103, -101, -74]}}, "conductivity_over_relaxation_time_1e18_per_ohm_m_s": {"300 K": [34, 34, 35, 85], "600 K": [39, 39, 41, 85], "900 K": [45, 45, 47, 85]}, "conductivity_over_relaxation_time_by_axis_1e18_per_ohm_m_s": {"a": {"300 K": [36, 36, 36, 88], "600 K": [42, 42, 43, 88], "900 K": [50, 50, 52, 89]}, "c": {"300 K": [30, 30, 33, 79], "600 K": [32, 32, 36, 78], "900 K": [36, 36, 39, 78]}}, "undoped_seebeck_coefficient_microvolt_per_K": {"300 K": -14, "600 K": -38, "900 K": -52}, "undoped_seebeck_coefficient_with_scattering_by_density_of_states_microvolt_per_K": {"300 K": -32, "600 K": -38, "900 K": -41}, "undoped_seebeck_coefficient_by_axis_microvolt_per_K": {"a": {"300 K": -3, "600 K": -23, "900 K": -34}, "c": {"300 K": -41, "600 K": -78, "900 K": -103}}, "undoped_conductivity_over_relaxation_time_1e18_per_ohm_m_s": {"300 K": 34, "600 K": 39, "900 K": 45}, "undoped_conductivity_over_relaxation_time_by_axis_1e18_per_ohm_m_s": {"a": {"300 K": 36, "600 K": 42, "900 K": 50}, "c": {"300 K": 30, "600 K": 32, "900 K": 36}}, "undoped_carriers_of_each_sign_per_cm3": {"300 K": 2.1e+20, "600 K": 2.6e+20, "900 K": 3.3e+20}, "fermi_level_above_the_conduction_band_bottom_eV": {"300 K": [0.19, 0.19, 0.21, 0.39], "600 K": [0.19, 0.19, 0.21, 0.38], "900 K": [0.19, 0.19, 0.21, 0.38]}, "conductivity_mass_in_electron_masses": {"300 K": [0.27, 0.27, 0.27, 0.33], "600 K": [0.28, 0.28, 0.28, 0.34], "900 K": [0.3, 0.3, 0.31, 0.36]}, "seebeck_mass_in_electron_masses": {"300 K": [0.74, 0.74, 0.78, 1.1], "600 K": [0.85, 0.86, 0.88, 1.1], "900 K": [0.93, 0.93, 0.95, 1.0]}, "highest_power_factor_over_relaxation_time_1e10_W_per_m_K2_s": {"300 K": 10, "600 K": 29, "900 K": 48}, "doping_at_that_power_factor_per_cm3": {"300 K": 8e+20, "600 K": 9e+20, "900 K": 1e+21}, "seebeck_coefficient_at_that_power_factor_microvolt_per_K": {"300 K": -38, "600 K": -60, "900 K": -75}, "overlap_of_these_bands_eV": 0.32}, "structure": {"cell": {"a": 4.258, "c": 20.685}, "sites": [["Cu", "3a", 0, 0, 0], ["Ga", "3a", 0, 0, 0.4849], ["Te", "3a", 0, 0, 0.3617], ["Te", "3a", 0, 0, 0.8743]], "relaxed_in": "r²SCAN+rVV10", "starting_structure": "a calculated one from the Materials Project"}, "ground_state": {"method": "r²SCAN+rVV10", "program": "dft", "energy_above_hull_meV_per_atom": 61, "magnetic_order": "none"}, "notes_on_the_results": {"notes": ["The undoped crystal's own electrons and holes change the coefficient by 10 μV/K or more up to 10²⁰ per cm³ at 300 K, up to 10²⁰ at 600 K and up to 10²¹ at 900 K, and the second set's often at heavier doping and lower temperature too. Those values hang on the overlap, and on giving electrons and holes the same relaxation time. r²SCAN can close a real gap. HSE06 gives these bands no gap.", "The bands have an overlap of 0.32 eV, against an overlap of 0.35 eV without spin–orbit coupling. A narrow gap or an overlap can change much with the method, and these results with it.", "Within 0.3 eV of their bottom, the conduction bands have minima at the zone-boundary point k = (0, 0.5, 1) (3 valleys), at a point near k = (0.02, 0.09, 0.12) (one valley, in one spin–orbit branch, 0.23 eV higher) and at a point near k = (0, 0.09, 0.13) (6 valleys, in one spin–orbit branch, 0.30 eV higher). Here k is in the reciprocal axes of the conventional cell. Valleys with a barrier of under 15 meV between them count as one. Where the coupling parts the spins, a valley that is named for a point may lie beside it.", "If the real crystal has a gap, even HSE06 may leave it too narrow or closed, since the structure was relaxed without one, which can move the bonds that set it.", "The undoped values hang on the overlap, and the coefficient above all on the assumption that electrons and holes have the same relaxation time.", "The highest power factor is sought among the dopings of 10¹⁷ to 10²¹ per cm³ that give the coefficient the carriers' own sign, and leave the Fermi level within 0.5 eV of the overlap. At 900 K it is still rising at one of those limits. At 300, 600 and 900 K its coefficient is under 100 μV/K in size, so the carriers' own conduction of heat would leave a poor thermoelectric.", "The remaining notes are on the crystal's structure and ground state.", "The crystal lies 61 meV per atom above another structure of this formula, a measured one (COD 1542204) in space group I-42d."]}, "run_times": {"this_property": ["r²SCAN single point, 2 runs (4 atoms): 5 s (108 k-points) and 26 s (2,048 k-points) on 4 vCPUs (Intel Xeon).", "r²SCAN single point with band energies, 2 runs (4 atoms, 500 k-points): 16 s (bands at 213 k-points) and 25 s (bands at 8 k-points) on 4 vCPUs (Intel Xeon).", "r²SCAN single point with band energies (4 atoms, 500 k-points, bands at 663 k-points): 13 s on 16 vCPUs (AMD EPYC).", "r²SCAN+SOC single point with band energies, 4 runs (4 atoms, 500 k-points): from 12 s (bands at 48 k-points) to 24 s (bands at 256 k-points) on 16 vCPUs (AMD EPYC), summing to 77 s.", "BoltzTraP2, band interpolation and Boltzmann transport (4 atoms, 10 bands, 702 irreducible k-points): 28 s on 4 vCPUs (Intel Xeon).", "BoltzTraP2, band interpolation and search for valleys (4 atoms, 10 bands, 702 irreducible k-points): 30 s on 4 vCPUs (Intel Xeon).", "Together these used 33 vCPU-minutes."]}}